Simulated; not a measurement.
{"material": "rock-salt MgO with 4 Be for Mg in 16 formula units, with its cations in a quasi-random order, as a (001) film at 0% biaxial strain", "wanted": "its permittivity, soft modes and gap, as a capacitor's dielectric", "series": ["rock-salt MgO with n times 1 Be for Mg, with its cations in a quasi-random order, as a (001) film at 0% biaxial strain: the share changes", "rock-salt MgO with 4 Be for Mg in 16 formula units, with its cations in a quasi-random order, as a (001) film under biaxial strain: the strain changes", "rock-salt MgO with 4 Be for Mg in 16 formula units, with its cations in a quasi-random order, as a (hkl) film at 0% biaxial strain: the film's plane changes"], "method": "Plane-wave PAW DFT in VASP 6.6.1 (a patched build, r10), at 0 K and without spin, in a neutral periodic cell, Mg₁₂Be₄O₁₆. It has a cutoff of 600 eV, mostly the GW potentials, a correction for Pulay stress, and 16 k-points, moved a quarter of a step off Γ. Its cations' order is the one in that cell whose pair correlations are nearest to a random alloy's. The learned potential PET-MAD searched for distortions from 33 shaken starts, and PBEsol relaxed its lowest 3 minima and went on from the lowest. As each Be can leave its site in many ways, the stress-free cell at first had three searches, of which a later one replaced the first only if PBEsol put it 3 meV per formula unit lower. As the cell repeats, its added Be atoms form endless rows of sites under 4 Å apart. Each functional relaxed the atoms and the lattice itself, and went on downhill wherever a vibration at Γ was unstable, alone or with a strain, whose stiffness was taken from the learned potential. So only distortions with this cell's period were tried. PBEsol then relaxed the cell again from the lowest minimum of at least eight more searches, each four times as long as the first and from another seed. None ended in another form of this phase that was clearly lower. Lower forms may remain. The film is a bulk cell with no surfaces, which can stretch and shear out of its plane. Its strain is counted from the stress-free cell's lattice in the same functional, with the shear that its dopants' order gives it, and is positive in tension. Force constants are by central differences: along all 93 directions in PBEsol, and along the soft and polar ones (9 in r²SCAN+rVV10 and 10 in the LDA) in the others, with PBEsol's between the rest. Optical permittivities and Born charges are by perturbation theory, which VASP doesn't have for meta-GGAs. So each permittivity that is labelled r²SCAN+rVV10 has that functional's structure and forces, but PBEsol's optical part and Born charges on that structure. For fields of 1 MV/cm, the atoms are relaxed at fixed strain under the field's forces on their zero-field Born charges, with the symmetry that the field leaves. Gaps are on a finer mesh through Γ. A hybrid's is for the r²SCAN+rVV10 structure, as PBEsol's gap there plus the hybrid's change from it on a coarse mesh. The dielectric-dependent hybrid is PBE0 with its share of exact exchange set to 1 over PBEsol's mean optical permittivity there.", "definitions": "Permittivities are relative and at fixed strain, for one domain with classical ions at 0 K, and have no part from moving walls, hopping defects or carriers. a, b and c are the conventional axes of the ideal rock-salt structure, as this cell deforms them. Where it shears them, values along a, b and c are along the three perpendicular directions that lie nearest to them. A mean is a third of the trace. A numerical range is for every force constant being 0.1 eV/Å² stiffer or softer, and a permittivity is given as over a value where a direction that carries a dipole is too flat to resolve. The permittivity between two fields is the change in electric displacement over the change in field, each applied to the relaxed cell. An axis's soft mode is the lowest transverse vibration that gives at least a tenth of the ions' permittivity along it, or else the one that gives most. Where several give about a tenth, a slight change in the forces can change which that is. Even with no strain, a film's plane can split equal vibrations, and so their share. A negative frequency is an imaginary one. A polar distortion is one that allows a polarisation which the ions on their ideal sites wouldn't, and may be only a dopant's off-centring. Shifts are from the nearest ideal sites, less the anions' mean shift. Their polarisation has no part from the electrons, and includes that of the atoms that move around a dopant or vacancy, which isn't ferroelectricity. Space groups hold within 0.012 Å, and coordinations are Hoppe's effective ones. A cell's framework is the bonds of the cations on Mg's sites, up to 1.3 times each one's mean length. The cell counts as its phase while it keeps most of the ideal framework's bonds, gains few others, and keeps roughly its shape, so it may be tilted, distorted, or rebuilt around a dopant.", "known_errors": ["Against measurements, where the first method is judged by marks that were set beforehand. In these checks alone, a cell with any polar distortion counts as having a 1/ε of 0, since none of the measured crystals is ferroelectric.", "1/ε of rock-salt oxides at room temperature, in r²SCAN+rVV10, PBEsol and the LDA: 4 values are off by a mean 20%, 32% and 29%, or with signs −18%, −32% and −27% (mark 20%). That passes.", "1/ε between undoped oxides or their axes, in r²SCAN+rVV10, PBEsol and the LDA: 20 changes are off by 23%, 24% and 26% of their mean size (mark 50%); the sign is right in 20, 20 and 20 of 20 (mark 80%). That passes. Scored again afterwards, with each polar cell's own permittivity: 20 changes are off by 24%, 26% and 26% of their mean size; the sign is right in 20, 19 and 20 of 20.", "1/ε with doping or alloying, in rutile, perovskites and MgO, where Al in rutile has only a sign, in r²SCAN+rVV10, PBEsol and the LDA: 7 changes are off by 132%, 122% and 136% of their mean size (mark 50%); the sign is right in 8, 5 and 7 of 10 (mark 80%). That misses. Scored again afterwards, with each polar cell's own permittivity: 7 changes are off by 62%, 72% and 63% of their mean size; the sign is right in 8, 6 and 7 of 10.", "Anatase's soft mode under strain, with no measurement on strained rutile, in r²SCAN+rVV10, PBEsol and the LDA: 3 changes are off by 113%, 121% and 62% of their mean size (mark 50%); the sign is right in 3, 3 and 3 of 3 (mark 100%). That misses.", "The permittivity in a field has no check against measurements for such oxides.", "Undoped oxides' soft modes at room temperature, in r²SCAN+rVV10, PBEsol and the LDA: 11 values are off by a mean 17%, 27% and 15%, or with signs −14%, −27% and −9% (mark 15%). That misses.", "Lattice constants from rutile to RuO₂, IrO₂ and SnO₂, in r²SCAN+rVV10, PBEsol and the LDA: 6 changes are off by 10%, 17% and 16% of their mean size (mark 20%); the sign is right in 6, 6 and 6 of 6 (mark 100%). That passes.", "Undoped oxides' lattice constants at room temperature, in r²SCAN+rVV10, PBEsol and the LDA: 12 values are off by a mean 0.2%, 0.3% and 1.2%, or with signs −0.2%, −0.3% and −1.2% (mark 0.5%). That passes.", "Undoped oxides' optical permittivity, which for the first method is PBEsol's on its structure, in r²SCAN+rVV10, PBEsol and the LDA: 7 values are off by a mean 15%, 16% and 15%, or with signs 15%, 16% and 15% (mark 10%). That misses.", "Undoped oxides' gaps, mostly optical ones, in HSE06, the dielectric-dependent hybrid, r²SCAN+rVV10, PBEsol and the LDA: 18 values are off by a mean 8%, 6%, 29%, 42% and 40%, or with signs −2.6%, 3.0%, −29%, −42% and −40% (mark 10%); 11 changes are off by 38%, 20%, 38%, 48% and 43% of their mean size (mark 50%); the sign is right in 10, 11, 10, 9 and 10 of 11 (mark 80%). That passes.", "Measured films of about Mg₁₃Be₃O₁₆ have a permittivity of 18 (Lee and others), nearly twice MgO's, which this method misses: r²SCAN+rVV10 gives about 9.6, against MgO's 9.5.", "A finer k-mesh moved a soft mode's force constant by up to 0.1 eV/Å² in rutile, anatase and SrTiO₃, which is about 3% of a permittivity of 100, and 30% of one of 1,000. Equivalent axes can differ by as much. Four cases were repeated whole on finer meshes, which moved their gaps by under 1%.", "In the first 63 repeats in Quantum ESPRESSO, with other potentials, PBEsol's 1/ε differed by a median 3%. Soft crystals differed more: KTaO₃'s permittivity was about 330 here and 2,500 there, and BaO's 109 and 75.", "A doped cell is one arrangement, and not an average over them. So the arrangement, and the cell's shape, can decide the sign of a change, and of a trend with the share.", "The learned potential slightly favours polar forms. Of the first 135 cells that were searched again from another seed, two ended lower, by 1 and 4 meV per formula unit. "], "static_permittivity_normal_to_the_film": {"r²SCAN+rVV10": 9.92, "PBEsol": 10.6, "LDA": 10.0}, "static_permittivity_along_a_b_c": {"r²SCAN+rVV10": [9.63, 9.22, 9.95], "PBEsol": [10.3, 9.8, 10.6], "LDA": [9.93, 9.45, 10.0]}, "mean_static_permittivity": {"r²SCAN+rVV10": 9.6, "PBEsol": 10.2, "LDA": 9.8}, "principal_static_permittivities": {"r²SCAN+rVV10": [8.69, 9.09, 11.0], "PBEsol": [9.16, 9.57, 11.9], "LDA": [8.74, 9.04, 11.6]}, "optical_permittivity_along_a_b_c": {"PBEsol on the r²SCAN+rVV10 structure": [3.18, 3.17, 3.17], "PBEsol": [3.2, 3.19, 3.19], "LDA": [3.15, 3.14, 3.14]}, "normal to the film": {"static_permittivity's_numerical_range": {"r²SCAN+rVV10": [9.83, 10.0], "PBEsol": [10.5, 10.7], "LDA": [9.91, 10.1]}, "permittivity_between_fields_of_±1_MV_per_cm": {"r²SCAN+rVV10": 9.91, "PBEsol": 10.6, "LDA": 9.98}, "polarisation_gained_in_each_field_uC_per_cm2": {"r²SCAN+rVV10": [0.79, 0.79], "PBEsol": [0.85, 0.85], "LDA": [0.79, 0.8]}, "energy_stored_in_each_field_J_per_cm3": {"r²SCAN+rVV10": [0.39, 0.4], "PBEsol": [0.42, 0.42], "LDA": [0.4, 0.4]}}, "soft_mode_along_a_b_c_per_cm": {"r²SCAN+rVV10": [393, 393, 400], "PBEsol": [383, 383, 424], "LDA": [387, 387, 397]}, "its_share_of_the_ions'_permittivity": {"r²SCAN+rVV10": [0.09, 0.14, 0.07], "PBEsol": [0.1, 0.08, 0.06], "LDA": [0.1, 0.18, 0.08]}, "the_cell's_lowest_and_highest_optical_vibration_per_cm": {"PBEsol": [168, 946]}, "gap_eV": {"r²SCAN+rVV10": 5.51, "PBEsol": 4.5, "LDA": 4.85, "HSE06": 6.49, "dielectric-dependent hybrid": 7.9}, "dielectric-dependent_hybrid's_share_of_exact_exchange": 0.315, "space_group": {"r²SCAN+rVV10": "P1, whose arrangement is itself polar", "PBEsol": "P1, whose arrangement is itself polar", "LDA": "P1, whose arrangement is itself polar"}, "a_b_c_A": {"r²SCAN+rVV10": [4.151, 4.143, 4.178], "PBEsol": [4.168, 4.163, 4.197], "LDA": [4.115, 4.114, 4.143]}, "angles_deg": {"r²SCAN+rVV10": [91.5, 91.4, 88.5], "PBEsol": [91.4, 91.3, 88.6], "LDA": [91.4, 91.2, 88.7]}, "volume_per_formula_unit_A3": {"r²SCAN+rVV10": 17.94, "PBEsol": 18.19, "LDA": 17.52}, "mean_polar_shift_of_Mg_along_a_b_c_A": {"r²SCAN+rVV10": [-0.05, -0.045, 0.073], "PBEsol": [-0.051, -0.046, 0.074], "LDA": [-0.047, -0.043, 0.068]}, "polarisation_of_the_ions'_shifts_by_formal_charges_uC_per_cm2": {"r²SCAN+rVV10": 51.8, "PBEsol": 50.6, "LDA": 49.7}, "as_a_film": {"normal_along_a_b_c": [0.01, 0.01, 1.0], "mean_stress_in_the_plane_GPa": {"r²SCAN+rVV10": 0.0, "PBEsol": 0.0, "LDA": 0.0}, "energy_over_the_stress-free_cell_meV_per_formula_unit": {"r²SCAN+rVV10": 0.0, "PBEsol": 0.0, "LDA": 0.0}}, "what_explains_them_in_r²SCAN+rVV10": {"by_element": {"Be": {"mean_bond_A": 1.593, "shortest_bond_A": 1.548, "coordination": 2.9, "largest_shift_A": 0.95, "mean_PBEsol_born_charge_along_a_b_c_e": [1.87, 1.85, 1.82]}, "Mg": {"mean_bond_A": 2.079, "shortest_bond_A": 1.969, "coordination": 5.8, "largest_shift_A": 0.25, "mean_PBEsol_born_charge_along_a_b_c_e": [1.98, 1.97, 1.98]}, "O": {"largest_shift_A": 0.3, "mean_PBEsol_born_charge_along_a_b_c_e": [-1.95, -1.94, -1.94]}}, "framework's_bonds": {"ideal": 96, "lost": 12, "new": 0}, "valence_edge": {"over_the_mean_potential_at_the_oxygen_cores_eV": 121.52, "elements'_shares": {"O": 0.97}}, "conduction_edge": {"over_the_mean_potential_at_the_oxygen_cores_eV": 127.03, "elements'_shares": {"O": 0.51, "Mg": 0.33, "Be": 0.16}}}, "changes": {"from": "rock-salt MgO with 4 Be for Mg in 16 formula units, with its cations in a quasi-random order, stress-free", "1000 over the mean static permittivity": {"r²SCAN+rVV10": 0.0, "PBEsol": 0.1, "LDA": 0.0, "methods_agree_on_the_sign": "too close to tell"}, "the gap, in eV": {"r²SCAN+rVV10": 0.0, "PBEsol": 0.0, "LDA": 0.0, "HSE06": 0.0, "dielectric-dependent hybrid": 0.0, "methods_agree_on_the_sign": "too close to tell"}}, "r²SCAN+rVV10_structure": {"cell_A": [[4.155, 4.141, 4.075], [4.252, 4.249, -4.28], [-4.048, 4.142, -4.183]], "fractional_positions": {"Be": "0.2250 0.9210 0.7448; 0.9968 0.9146 0.9790; 0.9861 0.6458 0.7494; 0.7593 0.3907 0.7654", "Mg": "0.0095 0.2615 0.2434; 0.2509 0.2344 0.0048; 0.0000 0.4956 0.4968; 0.4899 0.2496 0.7561; 0.2597 0.5040 0.2473; 0.2539 0.7645 0.4918; 0.5077 0.0064 0.5128; 0.7638 0.0123 0.2529; 0.7650 0.2455 0.5060; 0.5058 0.7677 0.2567; 0.4987 0.5087 0.9989; 0.7325 0.7627 0.9917", "O": "0.0129 0.0178 0.5013; 0.9742 0.2794 0.7474; 0.0026 0.5215 0.9868; 0.5168 0.0088 0.0191; 0.2704 0.0061 0.2687; 0.5190 0.5025 0.5231; 0.0097 0.7744 0.2230; 0.2257 0.5177 0.7476; 0.2499 0.2786 0.4866; 0.5092 0.2629 0.2532; 0.7559 0.0108 0.7647; 0.4580 0.7881 0.7547; 0.2342 0.7857 0.9869; 0.7473 0.5137 0.2470; 0.7383 0.2838 0.9837; 0.7714 0.7632 0.5085"}}, "run_times": ["a search with the learned potential PET-MAD, 11 runs (32 atoms): 123 to 284 s each on 16 vCPUs (AMD EPYC).", "a search with the learned potential PET-MAD, 9 runs (32 atoms): 151 to 281 s each on 32 vCPUs (AMD EPYC, Intel Xeon).", "PBEsol relaxation in VASP, 17 runs (32 atoms): 60 to 136 s each on 32 vCPUs (AMD EPYC, Intel Xeon).", "PBEsol forces on displaced atoms in VASP, 28 runs (32 atoms): 296 to 779 s each on 32 vCPUs (AMD EPYC, Intel Xeon).", "r²SCAN+rVV10 relaxation in VASP, 2 runs (32 atoms): 549 to 575 s each on 32 vCPUs (AMD EPYC).", "PBEsol permittivity and Born charges by perturbation theory in VASP, 4 runs (32 atoms): 273 to 309 s each on 32 vCPUs (AMD EPYC).", "r²SCAN+rVV10 forces on displaced atoms in VASP, 12 runs (32 atoms): 225 to 558 s each on 32 vCPUs (AMD EPYC, Intel Xeon).", "r²SCAN+rVV10 relaxation under constant forces in VASP, 4 runs (32 atoms): 285 to 491 s each on 32 vCPUs (AMD EPYC).", "PBEsol relaxation under constant forces in VASP, 4 runs (32 atoms): 80 to 648 s each on 32 vCPUs (AMD EPYC).", "LDA relaxation in VASP, 2 runs (32 atoms): 110 to 120 s each on 32 vCPUs (AMD EPYC).", "LDA forces on displaced atoms in VASP, 6 runs (32 atoms): 89 to 380 s each on 32 vCPUs (AMD EPYC, Intel Xeon).", "LDA permittivity and Born charges by perturbation theory in VASP, 2 runs (32 atoms): 164 to 254 s each on 32 vCPUs (AMD EPYC, Intel Xeon).", "LDA relaxation under constant forces in VASP, 4 runs (32 atoms): 77 to 95 s each on 32 vCPUs (AMD EPYC, Intel Xeon).", "r²SCAN+rVV10 levels on a fine mesh in VASP (32 atoms): 122 s on 32 vCPUs (AMD EPYC).", "PBEsol levels on a fine mesh in VASP, 3 runs (32 atoms): 89 to 128 s each on 32 vCPUs (AMD EPYC, Intel Xeon).", "LDA levels on a fine mesh in VASP (32 atoms): 121 s on 32 vCPUs (AMD EPYC).", "HSE06 single point in VASP, 2 runs (32 atoms): 486 to 606 s each on 32 vCPUs (AMD EPYC).", "dielectric-dependent hybrid single point in VASP (32 atoms): 469 s on 32 vCPUs (AMD EPYC)."]}